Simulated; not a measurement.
{"material": "amorphous Si₇₅B₂₅ oxide", "family": "silicate glasses and oxynitrides", "design": {"base": "Si", "second": "B", "second_percent": 25, "third": null, "third_percent": 0, "fourth": null, "fourth_percent": 0, "nitrogen": 0}, "nominal_atomic_percent": {"B": 8.7, "O": 65.22, "Si": 26.09}, "method": "One cell of this glass, which learned potentials quenched from the melt and DFT then relaxed. One cell's values scatter about the glass's. Springs kept the hot anions from pairing. So fast a quench leaves more disorder than a real glass has, and the composition may really crystallise or unmix. VASP then calculated the cells in r²SCAN+rVV10 at one k-point, without spin. A cell counts as relaxed if no force is over 0.15 eV/Å. A learned potential proposes how the ions follow a strain or a field, and directions in which it slides are pinned. That can leave one cell's modulus a fifth too high. The moduli are Voigt's averages, an upper bound. Neighbours are counted within 1.32 times the cation's usual distance to its three nearest anions, and their means are over the cations. The mean bond length averages each kind of bond's median. The formation energy is from the elements' crystals and molecules, whose runs had their own cutoff and k-meshes, with no correction. The electrons' responses are plain r²SCAN's. The spectrum is of independent electrons on a finer mesh, with the empty bands raised by HSE06's shift. Tauc's line is fitted where α is 30,000 to 200,000 per cm, and no gap is given where it ends well below the cells' lowest transitions. The index is at 633 nm, from ε∞ in a finite field, with that spectrum's dispersion.", "check_against_measurements": {"summary": "Against measurements on dense films and bulk glasses of oxides and oxynitrides, this method's mean error, and its root-mean-square error in a change, were: density 1% low and 5% (45 cases); Young's modulus 18% low and 21% (29 cases); index 1% high and 3% (34 cases); dielectric constant κ 3% low and 37% (76 cases); Tauc gap 13% low and 23% (31 cases, and 1 with no value). Over amorphous materials of all sorts, they were 1% high and 2% for 50 bond lengths, and 1% high and 13% for 53 coordination numbers. No formation energy or thermal conductivity was compared.", "properties": {"density": {"bar": "met", "least_change_taken_as_resolved": "12%"}, "Young's modulus": {"bar": "missed, with an error in a change of 21% (23% among films), against a bar of 11% and 64% for predicting no change", "least_change_taken_as_resolved": "26%"}, "refractive index": {"bar": "missed, with an error in a change of 4.1% among films, against a bar of 3.5% and 19% for predicting no change", "least_change_taken_as_resolved": "7%"}, "dielectric constant κ": {"bar": "missed, with an error in a change of 37% (45% among films), against a bar of 15% and 90% for predicting no change", "least_change_taken_as_resolved": "45%"}, "Tauc gap": {"bar": "missed, with an error in a change of 23%, against a bar of 9% and 39% for predicting no change", "least_change_taken_as_resolved": "26%"}, "mean bond length": {"bar": "missed, with an error in a change of 2.7% among films, against a bar of 2% and 22% for predicting no change", "least_change_taken_as_resolved": "4%"}, "mean coordination number": {"bar": "missed, with an error in a change of 13% (15% among films), against a bar of 10% and 69% for predicting no change", "least_change_taken_as_resolved": "17%"}}}, "atoms_in_the_cell": {"B": 10, "O": 67, "Si": 26}, "density_g_per_cm3": 2.292, "youngs_modulus_gpa": 56.746, "mean_coordination": 3.722, "mean_bond_length_angstrom": 1.564, "formation_energy_ev_per_atom": -2.852, "bulk_modulus_gpa": 38.062, "shear_modulus_gpa": 22.671, "failures": [], "structure_from_the_learned_potential": {"cubic_cell_side_angstrom": 11.165, "positions_angstrom": {"B": [[4.912, 10.586, 0.775], [5.32, 3.375, 10.509], [2.577, 7.008, 2.861], [2.902, 2.528, 10.21], [0.804, 0.513, 6.203], [6.569, 10.994, 8.436], [4.076, 6.871, 0.846], [2.294, 7.932, 7.336], [6.234, 6.42, 1.982], [0.145, 6.93, 6.413]], "O": [[1.507, 6.503, 10.178], [10.832, 3.467, 8.102], [4.049, 3.257, 10.037], [7.026, 3.19, 6.898], [8.002, 1.166, 1.059], [0.467, 9.215, 4.273], [7.06, 0.791, 7.66], [10.105, 3.496, 4.629], [0.538, 10.407, 6.654], [0.774, 8.954, 1.688], [10.574, 6.251, 0.628], [1.823, 4.07, 6.968], [8.289, 10.783, 3.154], [9.867, 10.487, 1.017], [10.476, 7.997, 6.235], [3.521, 7.442, 3.745], [11.098, 5.744, 5.787], [10.377, 6.038, 9.182], [4.013, 6.771, 10.663], [7.814, 7.786, 4.578], [5.892, 5.133, 2.314], [6.729, 4.586, 4.736], [7.329, 10.111, 9.187], [10.564, 3.897, 10.659], [2.938, 6.689, 1.586], [8.507, 4.143, 9.061], [7.426, 8.075, 7.115], [5.434, 1.559, 5.586], [1.933, 2.623, 9.254], [0.731, 0.719, 4.843], [1.081, 1.492, 7.093], [8.705, 5.085, 6.329], [1.244, 6.945, 3.211], [8.298, 4.927, 0.368], [2.862, 8.447, 6.196], [6.331, 5.748, 7.259], [7.563, 6.501, 9.465], [4.524, 3.552, 3.943], [9.443, 10.235, 5.442], [3.558, 10.513, 0.724], [9.832, 7.988, 2.854], [2.714, 1.788, 0.18], [6.043, 4.467, 10.112], [5.301, 7.182, 1.374], [6.866, 10.045, 5.327], [9.219, 5.739, 3.841], [1.077, 10.878, 0.061], [5.895, 2.441, 0.141], [5.539, 0.344, 1.583], [7.971, 1.243, 5.264], [7.478, 6.94, 2.182], [2.99, 1.751, 4.791], [2.896, 8.038, 8.554], [5.594, 9.672, 0.001], [3.418, 5.483, 8.469], [10.17, 4.022, 2.068], [10.038, 1.488, 2.705], [10.909, 8.529, 10.507], [2.068, 0.592, 2.479], [1.041, 2.82, 3.276], [3.51, 5.944, 5.878], [1.222, 7.081, 7.244], [6.595, 2.638, 2.701], [5.217, 10.686, 8.648], [5.626, 8.001, 8.932], [4.214, 3.563, 6.57], [5.341, 7.89, 5.513]], "Si": [[10.826, 9.468, 5.649], [6.498, 1.65, 1.4], [2.94, 6.677, 9.469], [8.572, 7.116, 3.346], [8.151, 10.879, 4.762], [9.092, 0.386, 1.964], [10.593, 2.942, 3.173], [5.847, 9.463, 9.594], [11.124, 6.896, 10.39], [4.262, 2.613, 5.243], [1.745, 1.462, 3.81], [0.024, 9.706, 0.469], [3.256, 4.809, 7.003], [6.843, 8.458, 5.649], [5.987, 3.975, 3.419], [9.802, 5.005, 5.148], [1.164, 2.898, 7.859], [6.743, 7.063, 8.186], [7.142, 4.676, 6.319], [9.9, 4.766, 0.697], [2.319, 0.382, 0.881], [6.853, 1.695, 6.354], [7.567, 4.993, 10.076], [10.106, 4.4, 9.173], [0.256, 8.225, 3.019], [3.809, 7.44, 5.333]]}}, "structure_relaxed_by_dft": {"cubic_cell_side_angstrom": 11.144, "positions_angstrom": {"B": [[4.904, 10.56, 0.792], [5.301, 3.366, 10.482], [2.562, 6.994, 2.859], [2.878, 2.531, 10.206], [0.803, 0.505, 6.212], [6.574, 10.981, 8.432], [4.066, 6.864, 0.854], [2.289, 7.934, 7.336], [6.232, 6.415, 1.977], [0.152, 6.905, 6.398]], "O": [[1.503, 6.467, 10.155], [10.799, 3.46, 8.065], [4.029, 3.25, 10.01], [7.017, 3.188, 6.882], [7.998, 1.17, 1.034], [0.482, 9.216, 4.256], [7.068, 0.792, 7.65], [10.059, 3.473, 4.623], [0.533, 10.373, 6.654], [0.787, 8.935, 1.668], [10.548, 6.239, 0.62], [1.829, 4.06, 6.969], [8.255, 10.761, 3.132], [9.849, 10.452, 1.013], [10.461, 7.968, 6.192], [3.503, 7.438, 3.742], [11.096, 5.71, 5.781], [10.348, 6.027, 9.148], [4.012, 6.764, 10.648], [7.803, 7.762, 4.573], [5.892, 5.124, 2.299], [6.725, 4.584, 4.719], [7.325, 10.077, 9.18], [10.533, 3.89, 10.626], [2.923, 6.675, 1.585], [8.474, 4.134, 9.034], [7.42, 8.065, 7.103], [5.434, 1.547, 5.577], [1.897, 2.626, 9.264], [0.712, 0.725, 4.852], [1.098, 1.482, 7.095], [8.693, 5.093, 6.321], [1.227, 6.929, 3.212], [8.272, 4.911, 0.368], [2.865, 8.44, 6.194], [6.313, 5.739, 7.243], [7.546, 6.499, 9.452], [4.521, 3.537, 3.932], [9.425, 10.209, 5.415], [3.547, 10.492, 0.748], [9.816, 7.996, 2.844], [2.709, 1.793, 0.203], [6.022, 4.464, 10.094], [5.289, 7.18, 1.385], [6.849, 10.029, 5.311], [9.23, 5.737, 3.829], [1.072, 10.87, 0.054], [5.878, 2.429, 0.13], [5.543, 0.34, 1.59], [7.969, 1.247, 5.247], [7.478, 6.929, 2.175], [2.983, 1.741, 4.79], [2.877, 8.045, 8.564], [5.576, 9.644, 0.009], [3.429, 5.488, 8.451], [10.142, 4.002, 2.059], [10.025, 1.467, 2.7], [10.895, 8.513, 10.467], [2.04, 0.582, 2.486], [1.034, 2.821, 3.281], [3.505, 5.932, 5.861], [1.22, 7.079, 7.236], [6.598, 2.631, 2.693], [5.214, 10.681, 8.652], [5.603, 7.989, 8.902], [4.22, 3.555, 6.559], [5.335, 7.869, 5.504]], "Si": [[10.808, 9.448, 5.63], [6.494, 1.649, 1.389], [2.939, 6.669, 9.458], [8.569, 7.11, 3.338], [8.134, 10.861, 4.741], [9.074, 0.378, 1.948], [10.564, 2.927, 3.169], [5.835, 9.441, 9.583], [11.102, 6.879, 10.358], [4.258, 2.599, 5.236], [1.731, 1.456, 3.817], [0.029, 9.686, 0.451], [3.261, 4.802, 6.992], [6.832, 8.443, 5.636], [5.984, 3.968, 3.404], [9.791, 4.991, 5.14], [1.156, 2.89, 7.854], [6.729, 7.053, 8.168], [7.132, 4.674, 6.304], [9.875, 4.753, 0.694], [2.308, 0.384, 0.89], [6.855, 1.691, 6.342], [7.543, 4.987, 10.055], [10.074, 4.389, 9.138], [0.261, 8.221, 3.006], [3.802, 7.432, 5.325]]}}, "run_times": ["melt and quench on the learned potential PET-MAD-S 1.6, 6 runs (98 to 103 atoms): 2,999 to 7,600 s each on 4 vCPUs (AMD EPYC, Intel Xeon).", "r²SCAN+rVV10 relaxation in VASP, 6 runs (98 to 103 atoms): 210 to 592 s each on 16 vCPUs (AMD EPYC, Intel Xeon).", "r²SCAN response to a field in VASP, 4 runs (98 to 103 atoms): 731 to 890 s each on 16 vCPUs (Intel Xeon).", "r²SCAN response to a field in VASP (again, by damped steps, as the Born charges had missed their sum rule), 3 runs (98 to 103 atoms): 1,344 to 1,636 s each on 16 vCPUs (AMD EPYC, Intel Xeon).", "r²SCAN+rVV10 force constants in VASP, 4 runs (98 to 103 atoms): 392 to 591 s each on 16 vCPUs (AMD EPYC, Intel Xeon).", "r²SCAN+rVV10 elastic constants in VASP, 6 runs (98 to 103 atoms): 562 to 1,104 s each on 16 vCPUs (AMD EPYC, Intel Xeon).", "HSE06 levels in VASP, 4 runs (98 to 103 atoms): 112 to 225 s each on 16 vCPUs (AMD EPYC).", "r²SCAN optical spectrum in VASP, 4 runs (98 to 103 atoms): 361 to 684 s each on 16 vCPUs (AMD EPYC, Intel Xeon)."]}